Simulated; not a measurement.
{"formula": "Ba4Y2Cu6NiO15", "space_group": "Cm", "property": "Bader charges", "method": {"name": "r²SCAN+U (U = 3 eV on Cu and 2.4 eV on Ni), with Bader's analysis of the density", "program": "our DFT code", "known_error": "In our tests on over 100 crystals, our DFT code's and VASP's mean charges of an element differed by 0.01 e in the median, and by about 0.3 e at most, in perchlorates, where our DFT code's match a calculation with all the electrons."}, "notes": ["Sites are numbered by element in the order of the structure's list, and are given only where an element's atoms differ by 0.05 e or more.", "A Bader charge is not an oxidation state: in a salt it's usually smaller, and in an alloy it also counts how the atoms share the space.", "Our own script averages the atoms' charges, and gives any maximum of the density on a bond between two like atoms of a non-metal or metalloid to those atoms.", "Electrons between the atoms, as in an electride, count as an atom's unless the density has a maximum there.", "The remaining notes are on the crystal's structure and ground state.", "r²SCAN+U can choose the wrong magnetic order, or give one to a crystal that really has none.", "With a U, an order of the d orbitals can distort a crystal far more than it really does."], "caution": "The crystal's structure or ground state is in some doubt; see the notes after the results.", "structure": {"cell": {"a": 7.714, "b": 7.744, "c": 25.211, "beta": 94.39}, "sites": [["Ba", "4b", 0, 0.25, 0], ["Ba", "4b", 0.0426, 0.25, 0.17], ["Ba", "4b", 0.1157, 0.2501, 0.4625], ["Ba", "4b", 0.427, 0.2498, 0.7082], ["Y", "4b", 0.0789, 0.25, 0.3155], ["Y", "4b", 0.4634, 0.25, 0.8539], ["Cu", "2a", 0.1555, 0, 0.6237], ["Cu", "2a", 0.1968, 0, 0.7875], ["Cu", "2a", 0.2301, 0, 0.9205], ["Cu", "2a", 0.2713, 0, 0.0851], ["Cu", "2a", 0.3125, 0, 0.2498], ["Cu", "2a", 0.3859, 0, 0.5435], ["Cu", "2a", 0.6564, 0, 0.6237], ["Cu", "2a", 0.6969, 0, 0.7876], ["Cu", "2a", 0.7301, 0, 0.9204], ["Cu", "2a", 0.7713, 0, 0.0851], ["Cu", "2a", 0.8125, 0, 0.2498], ["Cu", "2a", 0.8855, 0, 0.5423], ["Ni", "2a", 0.3478, 0, 0.3908], ["Ni", "2a", 0.8465, 0, 0.3857], ["O", "2a", 0.0652, 0, 0.2599], ["O", "2a", 0.0882, 0, 0.3726], ["O", "2a", 0.1372, 0, 0.5493], ["O", "2a", 0.1731, 0, 0.6961], ["O", "2a", 0.2529, 0, 0.0117], ["O", "2a", 0.2897, 0, 0.1585], ["O", "2a", 0.3671, 0, 0.4685], ["O", "2a", 0.4044, 0, 0.6193], ["O", "2a", 0.4492, 0, 0.7975], ["O", "2a", 0.4777, 0, 0.9106], ["O", "2a", 0.5649, 0, 0.2599], ["O", "2a", 0.5982, 0, 0.3726], ["O", "2a", 0.6375, 0, 0.5493], ["O", "2a", 0.6746, 0, 0.6961], ["O", "2a", 0.7529, 0, 0.0118], ["O", "2a", 0.7897, 0, 0.1585], ["O", "2a", 0.8668, 0, 0.4667], ["O", "2a", 0.9051, 0, 0.6184], ["O", "2a", 0.9495, 0, 0.7976], ["O", "2a", 0.9776, 0, 0.9106], ["O", "4b", 0.199, 0.2502, 0.796], ["O", "4b", 0.2273, 0.2501, 0.9092], ["O", "4b", 0.2713, 0.25, 0.0852], ["O", "4b", 0.3154, 0.2498, 0.2612], ["O", "4b", 0.3436, 0.2557, 0.374]], "relaxed_in": "r²SCAN+U (U = 3 eV on Cu and 2.4 eV on Ni)", "starting_structure": "a calculated one from the Materials Project"}, "values": {"mean_charges_e": {"Ba": 1.56, "Y": 2.25, "Cu": 1.1, "Ni": 1.3, "O": -1.24}, "charges_of_unlike_sites_e": {"Cu1": 1.11, "Cu2": 1.13, "Cu3": 1.13, "Cu4": 1.05, "Cu5": 1.12, "Cu6": 1.08, "Cu7": 1.11, "Cu8": 1.13, "Cu9": 1.13, "Cu10": 1.05, "Cu11": 1.12, "Cu12": 1.07, "Ni1": 1.27, "Ni2": 1.33, "O1": -1.3, "O2": -1.29, "O3": -1.14, "O4": -1.22, "O5": -1.22, "O6": -1.22, "O7": -1.31, "O8": -1.09, "O9": -1.29, "O10": -1.28, "O11": -1.3, "O12": -1.29, "O13": -1.14, "O14": -1.23, "O15": -1.22, "O16": -1.22, "O17": -1.3, "O18": -1.09, "O19": -1.29, "O20": -1.28, "O21": -1.29, "O22": -1.29, "O23": -1.14, "O24": -1.3, "O25": -1.29}, "mean_basin_volumes_Å3": {"Ba": 22.1, "Y": 11.9, "Cu": 11.1, "Ni": 9.0, "O": 12.5}}, "ground_state": {"method": "r²SCAN+U", "program": "our DFT code", "energy_above_hull_meV_per_atom": 19, "magnetic_order": "ferrimagnetic", "kind_of_order_is_decided_in_this_method": false}, "notes_on_the_results": {"notes": ["The remaining notes are on the crystal's structure and ground state.", "The crystal's relaxation began in space group Amm2 with 28 atoms in the primitive cell, and didn't keep that symmetry.", "The crystal comes out as a metal with its U, which suits insulators: a U favours moments, and an order of charges or orbitals that would open a gap can be missed."]}, "run_times": {"this_property": ["Our DFT code, r²SCAN+U single point with Bader charges (56 atoms, 128 k-points, spin-polarised): 59 min on 16 vCPUs (AMD EPYC)."]}}